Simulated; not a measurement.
{"formula": "BaPb3Br4F4", "space_group": "P4mm", "property": "Bader charges", "method": {"name": "r²SCAN, with Bader's analysis of the density", "program": "our DFT code", "known_error": "In our tests on over 100 crystals, our DFT code's and VASP's mean charges of an element differed by 0.01 e in the median, and by about 0.3 e at most, in perchlorates, where our DFT code's match a calculation with all the electrons."}, "notes": ["Sites are numbered by element in the order of the structure's list, and are given only where an element's atoms differ by 0.05 e or more.", "A Bader charge is not an oxidation state: in a salt it's usually smaller, and in an alloy it also counts how the atoms share the space.", "Our own script averages the atoms' charges, and gives any maximum of the density on a bond between two like atoms of a non-metal or metalloid to those atoms.", "The values leave out spin–orbit coupling.", "The remaining notes are on the crystal's structure and ground state.", "Without spin–orbit coupling, the gap in r²SCAN of a halide of Tl or Pb is typically about 10% too narrow.", "With spin–orbit coupling a gap in r²SCAN is usually too narrow, so it needn't be nearer the real one than the gap without."], "structure": {"cell": {"a": 4.278, "c": 15.17}, "sites": [["Ba", "1a", 0, 0, 0], ["Pb", "1a", 0, 0, 0.4976], ["Pb", "1b", 0.5, 0.5, 0.1954], ["Pb", "1b", 0.5, 0.5, 0.684], ["Br", "1a", 0, 0, 0.2722], ["Br", "1a", 0, 0, 0.7608], ["Br", "1b", 0.5, 0.5, 0.421], ["Br", "1b", 0.5, 0.5, 0.9125], ["F", "2c", 0.5, 0, 0.101], ["F", "2c", 0.5, 0, 0.5908]], "relaxed_in": "r²SCAN", "starting_structure": "a calculated one, made by putting other elements into a structure from the Materials Project or the Crystallography Open Database and relaxing it with the learned potential PET-OMat"}, "values": {"mean_charges_e": {"Ba": 1.63, "Pb": 1.46, "Br": -0.69, "F": -0.82}, "charges_of_unlike_sites_e": {"Br1": -0.66, "Br2": -0.67, "Br3": -0.65, "Br4": -0.76}, "mean_basin_volumes_Å3": {"Ba": 23.8, "Pb": 21.9, "Br": 33.5, "F": 13.5}}, "ground_state": {"method": "r²SCAN", "program": "our DFT code", "energy_above_hull_meV_per_atom": 12, "magnetic_order": "none"}, "run_times": {"this_property": ["Our DFT code, r²SCAN single point with Bader charges (12 atoms, 144 k-points): 31 s on 4 vCPUs (Intel Xeon)."]}}